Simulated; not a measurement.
{"formula": "ZrNb5C4", "space_group": "C2/m", "property": "optical response and colour of a metal", "method": {"name": "r²SCAN", "program": "dft", "known_error": "In our tests on 21 metals, its reflectance near 633 nm missed the measured one by 4 percentage points in the median, but by 19 to 28 in copper, TiN and AuAl₂, and in an earlier test by 38 in VN."}, "notes": ["The spectrum is that of independent particles, without local fields or spin–orbit coupling. The free electrons' damping isn't calculated, but taken as 0.1 eV. The transitions between bands are smeared by 0.1 eV, and their lifetimes, which would smooth peaks and dips, are left out.", "A reflectance is a flat surface's at normal incidence, and the colour is that of its mirror reflection in daylight. They and ε are means over polarisations. The film is free-standing and has that mean ε, and the sunlight is AM1.5G. The sphere is far smaller than the wavelength, and a value for a range is a mean over photon energy.", "The lowest plasmon is taken as the first energy at which ε₁ rises through zero with an ε₂ under 2, or under 5 if that zero is sharp. The strongest peak of energy loss can lie far higher. Over 8 eV ε₁ often grazes zero, so the plasmon can be many eV wide, and another zero could have counted. Its energy hasn't been tested against measurement."], "structure": {"cell": {"a": 13.815, "b": 3.164, "c": 6.38, "beta": 104.6}, "sites": [["Zr", "2a", 0, 0, 0], ["Nb", "2c", 0, 0, 0.5], ["Nb", "4i", 0.331, 0, 0.6744], ["Nb", "4i", 0.3352, 0, 0.1533], ["C", "4i", 0.1707, 0, 0.089], ["C", "4i", 0.4946, 0, 0.7364]], "relaxed_in": "r²SCAN", "starting_structure": "a calculated one from the Alexandria database"}, "values": {"unscreened_plasma_energy_of_free_electrons_eV": 2.98, "least_unscreened_plasma_energy_over_polarisations_eV": 2.32, "polarisation_of_plasmon_and_onset": "in the direction in which the crystal conducts best", "lowest_plasmon_eV": 22.11, "interband_onset_eV": null, "reflectance_percent": {"450 nm": 45, "550 nm": 50, "633 nm": 52, "650 nm": 53}, "permittivity_at_633_nm": {"ε1": 3.6, "ε2": 21}, "interband_ε2": {"0.5 eV": 57, "0.75 eV": 38, "1 eV": 31, "1.25 eV": 27, "1.5 eV": 28, "2 eV": 20, "3 eV": 16, "5 eV": 12}, "colour_CIELAB": {"L*": 76, "a*": 1, "b*": 4, "C*": 4}, "sunlight_absorbed_by_an_opaque_piece_percent": 46, "daylight_through_a_10_nm_film_percent": 24, "width_of_hyperbolic_range_eV": 0.0, "absorption_of_a_small_sphere_in_water_um2_per_um3": {"400 to 700 nm": 13, "700 to 1350 nm": 4.6}, "mean_interband_ε2_from_800_to_2500_nm": 34}, "ground_state": {"method": "r²SCAN", "program": "dft", "energy_above_hull_meV_per_atom": 86, "magnetic_order": "none"}, "notes_on_the_results": {"notes": ["The free electrons' plasma energy is 2.98 eV (3.4 along b, 3.1 at 5° from c and 2.3 nearly perpendicular to the bc plane). The plasmon is given for light polarised in the direction in which the crystal conducts best. That polarisation's ε₁ first rises through zero at 1.06 eV, but with an ε₂ of 26 that is too damped to count as a plasmon. The lowest zero that is sharp, or has little loss, is the plasmon at 22.11 eV.", "For light polarised in the direction in which the crystal conducts best, the ε₂ of the transitions between bands is already over 1 at 0.3 eV, the lowest energy that is looked at, so no onset is given. A clear window, in which it stays under 1 just above the plasmon, is looked for only where the plasmon lies under 5 eV.", "At 633 nm, depending on the polarisation, the reflectance runs from 49 to 54%, a contrast of 5 points.", "The absorption of a small sphere of it in water has no strong, clear peak between 0.5 and 5 eV, but rises to 42 μm² per μm³ by 5 eV. The sphere's plasmon needs ε₁ near −3.5 and a small ε₂.", "From 4.98 eV to 5.84 eV, ε₁ is negative for one polarisation and positive for another, and that is the widest of several such stretches. But to count as hyperbolic it has to be larger in size than ε₂ in both, and no such range is 0.05 eV wide. Within that stretch it comes nearest at 5.40 eV, where ε is −0.89 + 11i at 7° from a and 1.7 + 11i nearly perpendicular to the ab plane."]}, "run_times": {"this_property": ["r²SCAN single point with independent-particle optics (10 atoms, 525 k-points, 73 empty bands): 8.6 min on 16 vCPUs (AMD EPYC)."]}}